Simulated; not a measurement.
{"formula": "HfP2S6", "space_group": "P4_2/m", "property": "band gap under pressure", "method": {"name": "r²SCAN, from cells of slightly less and more volume with the shape and atoms relaxed, at 0 K", "program": "dft", "known_error": "In our tests of r²SCAN on nine mostly stiff crystals without moments, the gap's dE/d ln V was on average 1.0 eV from the measured one and its dE/dP 7 meV per GPa, though a soft crystal's error per GPa can be many times that."}, "notes": ["The slopes leave out spin–orbit coupling, which can change them.", "The remaining notes are on the crystal's structure and ground state.", "The gap in r²SCAN is typically 20 to 30% too narrow, by our tests."], "caution": "Some of these results are doubtful; see the notes after them.", "structure": {"cell": {"a": 6.779, "c": 9.53}, "sites": [["Hf", "2e", 0, 0, 0.25], ["P", "4j", 0.0545, 0.3421, 0], ["S", "4j", 0.1816, 0.8424, 0], ["S", "8k", 0.2057, 0.3045, 0.1798]], "relaxed_in": "r²SCAN", "starting_structure": "a guess, made by putting other elements into another crystal's structure, and relaxing or resizing it with learned potentials"}, "values": {"gap_slope_with_pressure_meV_per_GPa": 34.6, "gap_slope_with_log_volume_eV": -0.81, "least_direct_gap_slope_with_log_volume_eV": -0.56, "hydrostatic_bulk_modulus_GPa": 23.4}, "ground_state": {"method": "r²SCAN", "program": "dft", "energy_above_hull_meV_per_atom": 25, "band_gap_eV": 2.11, "band_gap_with_spin_orbit_eV": 2.09, "magnetic_order": "none"}, "notes_on_the_results": {"notes": ["With 2% less and more volume (steps of 0.02 in ln V), and the shape and atoms relaxed, the pressure changes by +0.49 and −0.44 GPa, which is a bulk modulus of 23.4 GPa. Each 1% of volume changes a by 0.45% and c by 0.10%.", "The r²SCAN gap changes by +15 meV when squeezed and by −17 meV when stretched, so dE/d ln V is −0.81 eV and dE/dP is 34.6 meV per GPa.", "The least direct gap changes by +10 meV when squeezed and by −12 meV when stretched, so its dE/d ln V is −0.56 eV and its dE/dP is 24.1 meV per GPa.", "A slope of under 1 eV in the volume is within the method's error, so even its sign is unsure.", "The remaining notes are on the crystal's structure and ground state.", "The crystal lies 25 meV per atom above another structure of this formula, one from the Materials Project in space group Fdd2."]}, "run_times": {"this_property": ["r²SCAN relaxation in a fixed cell, 5 runs (18 atoms, 96 k-points): from 10 s (3 steps) to 27 s (6 steps) on 16 vCPUs (Intel Xeon), summing to 76 s.", "r²SCAN single point with band energies, 3 runs (18 atoms, 36 k-points): from 6 s (bands at 23 k-points) to 17 s (bands at 45 k-points) on 16 vCPUs (Intel Xeon), summing to 36 s.", "Together these used 30 vCPU-minutes."]}}